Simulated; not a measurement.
{"series": "Co adatoms on metals' fcc (100) faces", "what_changes": "the substrate's metal", "about": "These values are gathered from the members' own records, and the series may have further members that aren't given here. A pair of members is compared in the methods that have both. The methods disagree on it if two put it in opposite orders, each by more than any stated margin, and it's otherwise too close to tell if one is within that margin. Signs are counted likewise. A percentage is null where the mean size is within the margin. Agreement between methods doesn't show that they're right.", "quantities": [{"quantity": "adsorption energy, in eV", "methods_and_checks": ["Plane-wave PAW in the DFT code. Sites and paths were searched on a learned potential that was corrected to each member's first method, and were converged in every semilocal one, while any hybrid's values are single points. An adsorption energy is from the clean slab and the free atom, and is negative where the atom binds. Against 26 measured adsorption energies of metal atoms, nearly all on metals, r²SCAN+rVV10's median error is 26% (0.53 eV; always guessing the measured median gives 15%), and it binds too strongly in 21. That misses our mark of 10%."], "members": [{"member": "Al(100)", "note": "Its own record lists a doubt, and the adatom is only metastable on the surface.", "r²SCAN+rVV10": -4.856, "PBEsol": -6.23, "RPBE": -4.794}, {"member": "fcc Co(100)", "RPBE": -3.704, "r²SCAN+rVV10": -3.904}, {"member": "Ni(100)", "RPBE": -3.555, "r²SCAN+rVV10": -4.241}, {"member": "Cu(100)", "r²SCAN+rVV10": -3.412, "PBEsol": -3.704, "RPBE": -2.613}, {"member": "Rh(100)", "note": "Its own record lists a doubt.", "r²SCAN+rVV10": -4.488, "PBEsol": -5.037, "RPBE": -3.758}, {"member": "Pd(100)", "note": "Its own record lists a doubt.", "PBEsol": -4.793, "r²SCAN+rVV10": -4.365, "RPBE": -3.597}, {"member": "Ag(100)", "r²SCAN+rVV10": -2.898, "PBEsol": -3.153, "RPBE": -2.159}, {"member": "Ir(100)", "note": "Its own record lists a doubt.", "r²SCAN+rVV10": -5.058, "PBEsol": -5.568, "RPBE": -4.278}, {"member": "Pt(100)", "r²SCAN+rVV10": -5.105, "PBEsol": -5.435, "RPBE": -4.197}, {"member": "Au(100)", "r²SCAN+rVV10": -3.75, "PBEsol": -4.021, "RPBE": -2.918}], "agreement": {"margin": 0.02, "all methods": {"on_each_member's_sign": {"agree": 10, "disagree": 0}, "on_each_pair's_order": {"agree": 40, "disagree": 5}}, "RPBE against r²SCAN+rVV10": {"on_each_member's_sign": {"agree": 10, "disagree": 0}, "on_each_pair's_order": {"agree": 40, "disagree": 5}, "mean_difference": 0.65, "mean_absolute_difference_as_percent_of_the_mean_size": 15.5, "mean_absolute_difference_in_changes_between_members_as_percent_of_their_mean_size": 33.0}, "PBEsol against r²SCAN+rVV10": {"on_each_member's_sign": {"agree": 8, "disagree": 0}, "on_each_pair's_order": {"agree": 25, "disagree": 3}, "mean_difference": -0.501, "mean_absolute_difference_as_percent_of_the_mean_size": 11.8, "mean_absolute_difference_in_changes_between_members_as_percent_of_their_mean_size": 36.8}}}, {"quantity": "barrier for hopping, in the easiest direction, in eV", "methods_and_checks": ["Plane-wave PAW in the DFT code. Sites and paths were searched on a learned potential that was corrected to each member's first method, and were converged in every semilocal one, while any hybrid's values are single points. A barrier for hopping is the highest saddle on the lowest route that was found from the adatom's lowest site to a copy of it, less that site's energy. On flat faces, mostly of metals, r²SCAN+rVV10's barriers have a median error of 26% against 87 measurements, which misses our mark of 20%."], "members": [{"member": "fcc Co(100)", "RPBE": 0.682, "r²SCAN+rVV10": 0.597}, {"member": "Ni(100)", "RPBE": 0.746, "r²SCAN+rVV10": 0.741}, {"member": "Cu(100)", "r²SCAN+rVV10": 0.624, "PBEsol": 0.758, "RPBE": 0.573}, {"member": "Rh(100)", "note": "Its own record lists a doubt.", "r²SCAN+rVV10": 0.812, "PBEsol": 0.891, "RPBE": 0.759}, {"member": "Pd(100)", "note": "Its own record lists a doubt.", "PBEsol": 1.094, "r²SCAN+rVV10": 0.941, "RPBE": 0.925}, {"member": "Ag(100)", "r²SCAN+rVV10": 0.689, "PBEsol": 0.829, "RPBE": 0.611}, {"member": "Ir(100)", "note": "Its own record lists a doubt.", "r²SCAN+rVV10": 0.92, "PBEsol": 0.987, "RPBE": 0.839}, {"member": "Pt(100)", "r²SCAN+rVV10": 1.049, "PBEsol": 1.169, "RPBE": 0.983}, {"member": "Au(100)", "r²SCAN+rVV10": 0.974, "PBEsol": 1.135, "RPBE": 0.899}], "agreement": {"margin": 0.02, "r²SCAN+rVV10 against RPBE": {"on_each_member's_sign": {"agree": 9, "disagree": 0}, "on_each_pair's_order": {"agree": 32, "disagree": 3, "too_close_to_tell": 1}, "mean_difference": 0.0367, "mean_absolute_difference_as_percent_of_the_mean_size": 7.3, "mean_absolute_difference_in_changes_between_members_as_percent_of_their_mean_size": 33.6}, "PBEsol against RPBE": {"on_each_member's_sign": {"agree": 7, "disagree": 0}, "on_each_pair's_order": {"agree": 20, "disagree": 1}, "mean_difference": 0.182, "mean_absolute_difference_as_percent_of_the_mean_size": 22.8, "mean_absolute_difference_in_changes_between_members_as_percent_of_their_mean_size": 23.5}}}, {"quantity": "barrier for exchange with a surface atom, in eV", "methods_and_checks": ["Plane-wave PAW in the DFT code. Sites and paths were searched on a learned potential that was corrected to each member's first method, and were converged in every semilocal one, while any hybrid's values are single points. In an exchange the adatom takes a surface atom's place, and that atom becomes the adatom. On flat faces, mostly of metals, r²SCAN+rVV10's barriers have a median error of 26% against 87 measurements, which misses our mark of 20%."], "members": [{"member": "Ni(100)", "RPBE": 0.981, "r²SCAN+rVV10": 1.212}, {"member": "Cu(100)", "r²SCAN+rVV10": 0.934, "PBEsol": 0.824, "RPBE": 0.712}, {"member": "Rh(100)", "note": "Its own record lists a doubt.", "r²SCAN+rVV10": 1.292, "PBEsol": 1.232, "RPBE": 1.074}, {"member": "Pd(100)", "note": "Its own record lists a doubt.", "PBEsol": 0.594, "r²SCAN+rVV10": 0.752, "RPBE": 0.524}, {"member": "Ag(100)", "r²SCAN+rVV10": 0.49, "PBEsol": 0.488, "RPBE": 0.312}, {"member": "Ir(100)", "note": "Its own record lists a doubt.", "r²SCAN+rVV10": 1.445, "PBEsol": 1.367, "RPBE": 1.155}, {"member": "Pt(100)", "r²SCAN+rVV10": 0.69, "PBEsol": 0.622, "RPBE": 0.501}, {"member": "Au(100)", "r²SCAN+rVV10": 0.254, "PBEsol": 0.284, "RPBE": 0.13}], "agreement": {"margin": 0.02, "r²SCAN+rVV10 against RPBE": {"on_each_member's_sign": {"agree": 8, "disagree": 0}, "on_each_pair's_order": {"agree": 28, "disagree": 0}, "mean_difference": 0.21, "mean_absolute_difference_as_percent_of_the_mean_size": 31.2, "mean_absolute_difference_in_changes_between_members_as_percent_of_their_mean_size": 12.3}, "PBEsol against RPBE": {"on_each_member's_sign": {"agree": 7, "disagree": 0}, "on_each_pair's_order": {"agree": 20, "disagree": 1}, "mean_difference": 0.143, "mean_absolute_difference_as_percent_of_the_mean_size": 22.8, "mean_absolute_difference_in_changes_between_members_as_percent_of_their_mean_size": 12.3}}}]}